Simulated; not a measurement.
{"material": "VPd₂ on β-Ga₂O₃(001)", "family": "contacts to zinc oxide and gallium oxide", "design": {"semiconductor": "beta-Ga2O3", "face": "(001)", "contact": "VPd2"}, "name": "VPd₂ on β-Ga₂O₃(001)", "semiconductor": "beta-Ga2O3", "semiconductor_face": "(001)", "contact": "VPd2", "contact_structure": "relaxed from COD 1523676", "contact_space_group": "Immm", "spin": "none, so any magnetic order is left out", "terminating_element": null, "segregated_element": null, "method": "Periodic cells of alternating semiconductor and contact, each with two interfaces and its own orientation of the contact, which takes the strain. The learned potential PET-MAD chose each cell's endings and arrangement. The DFT code then relaxed all but the semiconductor's middle in r²SCAN (PAW, 480 eV). A barrier joins r²SCAN's Fermi level to the bulk's HSE06 band edges through the electrostatic potential in that middle. It and the interface energy are means of the cell's two interfaces. The interface energy is against the bulk semiconductor and the strained contact, whose strain energy is the learned potential's, at the chemical potentials given, which are in the middle of any range that is left free, and against the pure element for any added atoms. That with no reservoir has each cell at the potentials that favour it least, of those that the two crystals allow. A relaxation has settled once its forces are under 0.12 eV/Å and the next step promises under 0.03 eV, or once they are under 0.35 eV/Å and two steps have gained under 0.03 eV.", "check_against_measurements": {"summary": "This method failed its comparison with measurements on such contacts. Against published electron barriers of 28 contacts on ZnO and β-Ga₂O₃, it was 0.57 eV off (root mean square), and 0.28 eV too low on average. The difference between two contacts was 0.75 eV off, which is worse than the 0.25 eV of predicting none, as it makes barriers vary with the metal far more than measured ones do. Compounds and interface energies are unchecked. That comparison came before the search was made to favour stoichiometric faces, and a rerun of most of its cases was still worse than predicting none. The calculated gaps of ZnO and β-Ga₂O₃ are only 2.50 and 4.19 eV, against a measured 3.35 (as quoted in Allen's thesis, University of Canterbury, 2008) and 4.88 (as quoted by Mock et al., Physical Review B 96, 245205, 2017), so hole barriers are probably too low. So these values are this method's, and aren't known to be a real contact's.", "properties": {}}, "notes": ["every interface is clean and at 0 K; the search lets the outer 3 to 4 Å of each crystal mix, which for a reactive metal can take up most or all of the contact, as that may be only 11 Å thick", "the search is short and can miss the lowest arrangement, and the barriers have no image lowering or band bending", "the k-mesh is shifted to leave out the zone's centre, so states at a band's very edge aren't sampled; a negative barrier means that the Fermi level lies in the band, and its size is rough", "in choosing the cells, any more or less O than a stoichiometric face has was priced at whichever end of the semiconductor's range of chemical potentials favours it least"], "caution": "Some of these results are doubtful; see the notes after them.", "electron_barrier_eV": 0.49, "hole_barrier_eV": 3.7, "hse06_band_gap_eV": 4.19, "interface_energy_J_per_m2": 1.22, "interface_energy_with_no_reservoir_J_per_m2": 1.3, "values_are": "means over the cells", "cells_without_a_result": 0, "barrier_standard_error_eV": 0.14, "barrier_standard_error_is": "from the 0.27 eV by which such a contact's cells usually scatter", "chemical_potentials_against_the_elements_eV": {"Ga": -2.61, "O": -1.74, "V": -0.42, "Pd": -0.21}, "cells": [{"contact_face": "(110)", "contact_strains_percent": [3.9, -6.7], "area_angstrom2": 74.5, "formula": "Ga64O96Pd47V25", "electron_barrier_eV": 0.51, "hole_barrier_eV": 3.68, "interface_energy_J_per_m2": 1.01, "k_mesh": [4, 4, 1], "largest_force_eV_per_angstrom": 0.114, "relaxation_settled": true, "thickest_mixed_layer_angstrom": 0.0, "contact_atoms": 72, "contact_atoms_over_3.6_angstrom_from_the_semiconductors": 48, "structure_from_the_learned_potential": {"lattice_angstrom": [[-4.557, 6.128, 0.0], [-7.596, -6.128, 0.0], [2.5, -2.66, 36.5]], "species": ["V", "V", "V", "V", "Pd", "Pd", "Pd", "Pd", "Pd", "Pd", "Pd", "Pd", "Pd", "Pd", "Pd", "Pd", "Pd", "Pd", "Pd", "V", "V", "V", "V", "V", "O", "O", "O", "O", "Ga", "Ga", "Ga", "Ga", "O", "O", "O", "O", "Ga", "Ga", "Ga", "Ga", "O", "O", "O", "O", "O", "O", "O", "O", "Ga", "Ga", "Ga", "Ga", "O", "O", "O", "O", "Ga", "Ga", "Ga", "Ga", "O", "O", "O", "O", "O", "O", "O", "O", "Ga", "Ga", "Ga", "Ga", "O", "O", "O", "O", "Ga", "Ga", "Ga", "Ga", "O", "O", "O", "O", "O", "O", "O", "O", "Ga", "Ga", "Ga", "Ga", "O", "O", "O", "O", "Ga", "Ga", "Ga", "Ga", "O", "O", "O", "O", "O", "O", "O", "O", "Ga", "Ga", "Ga", "Ga", "O", "O", "O", "O", "Ga", "Ga", "Ga", "Ga", "O", "O", "O", "O", "O", "O", "O", "O", "Ga", "Ga", "Ga", "Ga", "O", "O", "O", "O", "Ga", "Ga", "Ga", "Ga", "O", "O", "O", "O", "O", "O", "O", "O", "Ga", "Ga", "Ga", "Ga", "O", "O", "O", "O", "Ga", "Ga", "Ga", "Ga", "O", "O", "O", "O", "O", "O", "O", "O", "Ga", "Ga", "Ga", "Ga", "O", "O", "O", "O", "Ga", "Ga", "Ga", "Ga", "O", "O", "O", "O", "V", "V", "V", "V", "Pd", "Pd", "Pd", "Pd", "Pd", "Pd", "Pd", "Pd", "Pd", "Pd", "Pd", "Pd", "Pd", "Pd", "Pd", "V", "Pd", "V", "V", "V", "V", "V", "V", "V", "Pd", "Pd", "Pd", "Pd", "Pd", "Pd", "Pd", "Pd", "V", "V", "V", "V", "Pd", "Pd", "Pd", "Pd", "Pd", "Pd", "Pd", "Pd"], "cartesian_positions_angstrom": [[-5.696, 4.074, -15.02], [-9.53, 0.922, -14.871], [-9.076, -3.639, -14.828], [-5.295, -0.461, -14.842], [-6.421, -3.169, -14.948], [-3.825, -2.488, -14.897], [-10.575, -1.626, -14.932], [-7.942, -1.001, -14.855], [-4.251, 2.041, -14.819], [-7.613, -5.7, -14.727], [-6.89, 1.497, -14.687], [-2.637, -0.088, -14.636], [-9.364, 2.252, -12.744], [-2.647, 1.692, -12.653], [-6.361, -1.614, -12.635], [-4.268, 3.801, -12.629], [-6.871, 3.288, -12.614], [-7.549, -4.079, -12.61], [-9.14, -1.912, -12.599], [-5.212, 1.025, -12.554], [-4.005, -0.88, -12.446], [-7.79, 0.361, -12.39], [-1.232, -0.358, -12.346], [-10.704, -0.042, -12.355], [-4.543, 0.24, -10.885], [-1.485, 0.057, -10.646], [-7.621, 0.339, -10.647], [-10.644, 0.178, -10.613], [-6.079, -2.697, -10.352], [-9.11, -2.708, -10.296], [-7.588, 3.359, -10.246], [-4.55, 3.392, -10.23], [-7.593, -3.752, -9.883], [-3.01, 2.349, -9.852], [-4.592, -3.712, -9.798], [-6.044, 2.36, -9.761], [-3.04, 0.486, -9.454], [-6.078, 0.494, -9.408], [-7.593, -5.61, -9.382], [-9.133, 0.541, -9.38], [-6.081, -1.394, -8.916], [-3.053, -1.412, -8.894], [-9.111, -1.399, -8.881], [-4.541, 4.703, -8.848], [-4.549, 0.623, -8.134], [-1.522, 0.625, -8.105], [-7.604, 0.631, -8.077], [-10.638, 0.628, -8.07], [-4.554, -1.302, -7.443], [-7.605, -1.296, -7.439], [-10.635, -1.304, -7.419], [-6.069, 4.834, -7.417], [-7.598, -3.195, -7.148], [-3.042, 2.924, -7.133], [-4.555, -3.188, -7.114], [-6.078, 2.94, -7.101], [-4.56, 1.957, -6.786], [-1.52, 1.966, -6.781], [-6.079, -4.146, -6.768], [-7.596, 1.97, -6.763], [-6.074, -0.947, -6.298], [-3.039, -0.93, -6.289], [-4.555, 5.205, -6.275], [-9.117, -0.942, -6.283], [-1.518, 1.477, -5.035], [-6.077, -4.652, -5.03], [-7.597, 1.466, -5.024], [-4.558, 1.466, -5.039], [-6.076, -1.377, -4.484], [-3.038, -1.377, -4.484], [-4.557, 4.751, -4.484], [-9.115, -1.377, -4.484], [-6.076, 3.757, -4.196], [-3.038, 3.757, -4.196], [-7.596, -2.371, -4.196], [-4.557, -2.371, -4.196], [-6.076, 1.848, -3.866], [-3.038, 1.848, -3.866], [-7.596, -4.28, -3.866], [-9.115, 1.848, -3.866], [-6.076, -0.043, -3.178], [-3.038, -0.043, -3.178], [-4.557, 6.085, -3.178], [-9.115, -0.043, -3.178], [-1.519, 2.013, -2.462], [-6.076, -4.115, -2.462], [-7.596, 2.013, -2.462], [-4.557, 2.013, -2.462], [-1.519, 0.123, -1.775], [-10.634, 0.123, -1.775], [-7.596, 0.123, -1.775], [-4.557, 0.123, -1.775], [-6.076, 4.341, -1.445], [-10.634, -1.787, -1.445], [-7.596, -1.787, -1.445], [-4.557, -1.787, -1.445], [-9.115, -2.78, -1.156], [-6.076, -2.78, -1.156], [-7.596, 3.348, -1.156], [-4.557, 3.348, -1.156], [-6.076, 0.476, -0.616], [-3.038, 0.476, -0.616], [-7.596, -5.652, -0.616], [-9.115, 0.476, -0.616], [-9.115, -3.248, 0.616], [-6.076, -3.248, 0.616], [-7.596, 2.88, 0.616], [-4.557, 2.88, 0.616], [-6.076, 0.008, 1.156], [-3.038, 0.008, 1.156], [-7.596, -6.119, 1.156], [-9.115, 0.008, 1.156], [-1.519, -0.985, 1.445], [-10.634, -0.985, 1.445], [-7.596, -0.985, 1.445], [-4.557, -0.985, 1.445], [-6.076, 3.233, 1.775], [-3.038, 3.233, 1.775], [-7.596, -2.894, 1.775], [-4.557, -2.894, 1.775], [-6.076, 1.343, 2.462], [-3.038, 1.343, 2.462], [-7.596, -4.785, 2.462], [-9.115, 1.343, 2.462], [-9.115, -2.729, 3.178], [-6.076, -2.729, 3.178], [-7.596, 3.399, 3.178], [-4.557, 3.399, 3.178], [-1.519, 1.509, 3.866], [-6.076, -4.619, 3.866], [-7.596, 1.509, 3.866], [-4.557, 1.509, 3.866], [-1.519, -0.401, 4.196], [-10.634, -0.401, 4.196], [-7.596, -0.401, 4.196], [-4.557, -0.401, 4.196], [-9.115, -1.394, 4.484], [-6.076, -1.394, 4.484], [-3.038, -1.394, 4.484], [-4.557, 4.734, 4.484], [-6.075, 1.891, 5.028], [-3.036, 1.881, 5.028], [-7.598, -4.246, 5.031], [-9.115, 1.893, 5.034], [-9.116, -1.832, 6.281], [-6.081, -1.845, 6.279], [-3.037, -1.825, 6.299], [-4.554, 4.301, 6.288], [-3.031, 1.363, 6.761], [-6.074, 1.389, 6.769], [-7.596, -4.745, 6.772], [-9.113, 1.415, 6.784], [-7.599, 0.438, 7.116], [-10.627, 0.442, 7.136], [-4.557, 0.412, 7.106], [-1.512, 0.415, 7.144], [-7.603, -1.456, 7.419], [-10.63, -1.462, 7.433], [-4.566, -1.473, 7.431], [-6.066, 4.645, 7.452], [-3.022, 2.71, 8.063], [-7.608, -3.398, 8.085], [-6.065, 2.714, 8.098], [-4.555, -3.379, 8.121], [-9.128, -1.342, 8.857], [-6.111, -1.329, 8.845], [-4.541, 4.757, 8.881], [-2.989, -1.387, 8.94], [-4.523, 2.788, 9.364], [-9.118, -3.298, 9.382], [-6.102, -3.253, 9.392], [-7.581, 2.869, 9.46], [-1.494, 0.967, 9.9], [-10.645, 1.025, 9.874], [-7.623, 1.018, 9.853], [-4.504, 0.897, 9.801], [-9.126, -0.033, 10.266], [-4.529, 6.06, 10.295], [-6.08, -0.026, 10.256], [-2.99, -0.083, 10.378], [-3.02, 3.161, 10.604], [-7.636, -2.872, 10.632], [-5.96, 2.993, 10.687], [-4.672, -2.768, 10.685], [-3.009, 3.298, 12.355], [-7.747, -2.589, 12.348], [-5.002, -2.223, 12.322], [-5.563, 2.876, 12.402], [-2.613, -1.328, 12.652], [-9.253, -0.6, 12.616], [-4.464, 5.264, 12.624], [-6.565, -0.302, 12.709], [-6.241, -4.568, 12.748], [-4.136, 0.875, 12.642], [-1.492, 1.298, 12.728], [-7.919, 2.084, 12.922], [-4.482, 3.713, 14.858], [-9.465, -1.986, 14.9], [-5.176, -3.385, 14.866], [-4.21, -0.862, 14.838], [-1.521, -0.334, 14.992], [-5.723, 1.327, 14.806], [-8.274, 0.47, 14.99], [-7.156, 3.329, 15.021], [-7.803, -3.982, 14.922], [-10.921, 0.072, 14.962], [-3.002, 1.692, 14.861], [-6.793, -1.535, 15.07], [-2.948, 0.008, 17.187], [-10.894, -1.568, 17.255], [-6.706, -3.072, 17.208], [-7.1, 1.58, 17.186], [-8.226, -1.056, 17.212], [-4.035, -2.508, 17.171], [-4.418, 2.047, 17.108], [-7.782, -5.648, 17.183], [-5.63, -0.431, 17.106], [-5.974, 4.149, 17.203], [-9.405, -3.573, 17.116], [-9.765, 1.064, 17.139], [-2.898, -1.549, 19.435], [-3.266, 3.034, 19.392], [-6.66, -4.587, 19.319], [-7.063, 0.008, 19.333], [-8.191, -2.607, 19.435], [-8.544, 2.018, 19.4], [-4.388, 0.457, 19.387], [-4.748, 5.044, 19.518], [-5.575, -2.014, 19.437], [-5.934, 2.577, 19.43], [-1.778, 0.989, 19.342], [-9.78, -0.523, 19.408]]}, "structure_relaxed_in_r2scan": {"lattice_angstrom": [[-4.557, 6.128, 0.0], [-7.596, -6.128, 0.0], [2.448, -2.534, 36.407]], "species": ["V", "V", "V", "V", "Pd", "Pd", "Pd", "Pd", "Pd", "Pd", "Pd", "Pd", "Pd", "Pd", "Pd", "Pd", "Pd", "Pd", "Pd", "V", "V", "V", "V", "V", "O", "O", "O", "O", "Ga", "Ga", "Ga", "Ga", "O", "O", "O", "O", "Ga", "Ga", "Ga", "Ga", "O", "O", "O", "O", "O", "O", "O", "O", "Ga", "Ga", "Ga", "Ga", "O", "O", "O", "O", "Ga", "Ga", "Ga", "Ga", "O", "O", "O", "O", "O", "O", "O", "O", "Ga", "Ga", "Ga", "Ga", "O", "O", "O", "O", "Ga", "Ga", "Ga", "Ga", "O", "O", "O", "O", "O", "O", "O", "O", "Ga", "Ga", "Ga", "Ga", "O", "O", "O", "O", "Ga", "Ga", "Ga", "Ga", "O", "O", "O", "O", "O", "O", "O", "O", "Ga", "Ga", "Ga", "Ga", "O", "O", "O", "O", "Ga", "Ga", "Ga", "Ga", "O", "O", "O", "O", "O", "O", "O", "O", "Ga", "Ga", "Ga", "Ga", "O", "O", "O", "O", "Ga", "Ga", "Ga", "Ga", "O", "O", "O", "O", "O", "O", "O", "O", "Ga", "Ga", "Ga", "Ga", "O", "O", "O", "O", "Ga", "Ga", "Ga", "Ga", "O", "O", "O", "O", "O", "O", "O", "O", "Ga", "Ga", "Ga", "Ga", "O", "O", "O", "O", "Ga", "Ga", "Ga", "Ga", "O", "O", "O", "O", "V", "V", "V", "V", "Pd", "Pd", "Pd", "Pd", "Pd", "Pd", "Pd", "Pd", "Pd", "Pd", "Pd", "Pd", "Pd", "Pd", "Pd", "V", "Pd", "V", "V", "V", "V", "V", "V", "V", "Pd", "Pd", "Pd", "Pd", "Pd", "Pd", "Pd", "Pd", "V", "V", "V", "V", "Pd", "Pd", "Pd", "Pd", "Pd", "Pd", "Pd", "Pd"], "cartesian_positions_angstrom": [[-5.706, 4.067, -14.989], [-9.53, 0.993, -14.92], [-9.095, -3.678, -14.77], [-5.327, -0.462, -14.854], [-6.481, -3.179, -14.866], [-3.866, -2.491, -14.851], [-10.606, -1.675, -14.918], [-7.986, -1.005, -14.836], [-4.28, 2.02, -14.781], [-7.604, -5.715, -14.668], [-6.924, 1.481, -14.652], [-2.646, -0.074, -14.609], [-9.382, 2.264, -12.697], [-2.695, 1.683, -12.602], [-6.42, -1.646, -12.607], [-4.284, 3.804, -12.623], [-6.887, 3.318, -12.611], [-7.583, -4.122, -12.518], [-9.164, -1.946, -12.594], [-5.26, 1.026, -12.536], [-4.103, -0.89, -12.444], [-7.838, 0.308, -12.396], [-1.225, -0.377, -12.344], [-10.689, -0.069, -12.363], [-4.536, 0.24, -10.846], [-1.477, 0.082, -10.638], [-7.612, 0.346, -10.644], [-10.64, 0.21, -10.622], [-6.054, -2.703, -10.345], [-9.102, -2.713, -10.284], [-7.589, 3.378, -10.258], [-4.553, 3.403, -10.235], [-7.578, -3.746, -9.85], [-3.014, 2.361, -9.824], [-4.577, -3.71, -9.742], [-6.046, 2.373, -9.748], [-3.033, 0.496, -9.455], [-6.07, 0.507, -9.414], [-7.59, -5.605, -9.381], [-9.123, 0.546, -9.375], [-6.075, -1.384, -8.889], [-3.044, -1.4, -8.853], [-9.105, -1.394, -8.854], [-4.537, 4.712, -8.821], [-4.546, 0.633, -8.115], [-1.513, 0.638, -8.084], [-7.595, 0.64, -8.06], [-10.635, 0.641, -8.055], [-4.551, -1.285, -7.447], [-7.596, -1.279, -7.445], [-10.631, -1.287, -7.426], [-6.072, 4.849, -7.427], [-7.596, -3.174, -7.105], [-3.038, 2.945, -7.089], [-4.552, -3.166, -7.061], [-6.073, 2.957, -7.064], [-4.556, 1.969, -6.792], [-1.517, 1.978, -6.782], [-6.074, -4.133, -6.771], [-7.592, 1.983, -6.768], [-6.072, -0.936, -6.278], [-3.037, -0.919, -6.268], [-4.555, 5.206, -6.261], [-9.112, -0.937, -6.267], [-1.517, 1.493, -5.022], [-6.077, -4.636, -5.018], [-7.596, 1.482, -5.014], [-4.557, 1.486, -5.027], [-6.076, -1.377, -4.484], [-3.038, -1.377, -4.484], [-4.557, 4.751, -4.484], [-9.115, -1.377, -4.484], [-6.076, 3.757, -4.196], [-3.038, 3.757, -4.196], [-7.596, -2.371, -4.196], [-4.557, -2.371, -4.196], [-6.076, 1.848, -3.866], [-3.038, 1.848, -3.866], [-7.596, -4.28, -3.866], [-9.115, 1.848, -3.866], [-6.076, -0.043, -3.178], [-3.038, -0.043, -3.178], [-4.557, 6.085, -3.178], [-9.115, -0.043, -3.178], [-1.519, 2.013, -2.462], [-6.076, -4.115, -2.462], [-7.596, 2.013, -2.462], [-4.557, 2.013, -2.462], [-1.519, 0.123, -1.775], [-10.634, 0.123, -1.775], [-7.596, 0.123, -1.775], [-4.557, 0.123, -1.775], [-6.076, 4.341, -1.445], [-10.634, -1.787, -1.445], [-7.596, -1.787, -1.445], [-4.557, -1.787, -1.445], [-9.115, -2.78, -1.156], [-6.076, -2.78, -1.156], [-7.596, 3.348, -1.156], [-4.557, 3.348, -1.156], [-6.076, 0.476, -0.616], [-3.038, 0.476, -0.616], [-7.596, -5.652, -0.616], [-9.115, 0.476, -0.616], [-9.115, -3.248, 0.616], [-6.076, -3.248, 0.616], [-7.596, 2.88, 0.616], [-4.557, 2.88, 0.616], [-6.076, 0.008, 1.156], [-3.038, 0.008, 1.156], [-7.596, -6.119, 1.156], [-9.115, 0.008, 1.156], [-1.519, -0.985, 1.445], [-10.634, -0.985, 1.445], [-7.596, -0.985, 1.445], [-4.557, -0.985, 1.445], [-6.076, 3.233, 1.775], [-3.038, 3.233, 1.775], [-7.596, -2.894, 1.775], [-4.557, -2.894, 1.775], [-6.076, 1.343, 2.462], [-3.038, 1.343, 2.462], [-7.596, -4.785, 2.462], [-9.115, 1.343, 2.462], [-9.115, -2.729, 3.178], [-6.076, -2.729, 3.178], [-7.596, 3.399, 3.178], [-4.557, 3.399, 3.178], [-1.519, 1.509, 3.866], [-6.076, -4.619, 3.866], [-7.596, 1.509, 3.866], [-4.557, 1.509, 3.866], [-1.519, -0.401, 4.196], [-10.634, -0.401, 4.196], [-7.596, -0.401, 4.196], [-4.557, -0.401, 4.196], [-9.115, -1.394, 4.484], [-6.076, -1.394, 4.484], [-3.038, -1.394, 4.484], [-4.557, 4.734, 4.484], [-6.075, 1.868, 5.017], [-3.038, 1.862, 5.015], [-7.597, -4.262, 5.018], [-9.116, 1.874, 5.021], [-9.119, -1.844, 6.262], [-6.08, -1.845, 6.267], [-3.038, -1.836, 6.28], [-4.554, 4.288, 6.268], [-3.035, 1.347, 6.763], [-6.078, 1.372, 6.774], [-7.598, -4.759, 6.774], [-9.118, 1.4, 6.786], [-7.605, 0.417, 7.078], [-10.631, 0.416, 7.092], [-4.56, 0.392, 7.076], [-1.514, 0.39, 7.088], [-7.607, -1.473, 7.428], [-10.634, -1.483, 7.437], [-4.562, -1.49, 7.447], [-6.066, 4.627, 7.457], [-3.03, 2.694, 8.051], [-7.609, -3.41, 8.068], [-6.064, 2.7, 8.08], [-4.563, -3.395, 8.102], [-9.131, -1.355, 8.826], [-6.116, -1.344, 8.834], [-4.544, 4.739, 8.854], [-3.002, -1.398, 8.897], [-4.527, 2.771, 9.368], [-9.119, -3.318, 9.373], [-6.11, -3.26, 9.395], [-7.586, 2.856, 9.454], [-1.498, 0.944, 9.821], [-10.651, 1.019, 9.838], [-7.624, 1.006, 9.828], [-4.526, 0.884, 9.791], [-9.135, -0.038, 10.252], [-4.538, 6.056, 10.296], [-6.1, -0.041, 10.29], [-2.995, -0.088, 10.368], [-3.014, 3.126, 10.604], [-7.654, -2.917, 10.644], [-5.976, 2.988, 10.672], [-4.664, -2.818, 10.672], [-2.935, 3.366, 12.349], [-7.897, -2.593, 12.357], [-4.873, -2.213, 12.319], [-5.552, 2.992, 12.39], [-2.626, -1.255, 12.638], [-9.244, -0.527, 12.616], [-4.454, 5.308, 12.635], [-6.523, -0.41, 12.727], [-6.207, -4.486, 12.662], [-4.16, 0.954, 12.598], [-1.508, 1.302, 12.683], [-7.813, 2.033, 12.885], [-4.45, 3.732, 14.846], [-9.423, -1.993, 14.861], [-5.116, -3.414, 14.797], [-4.2, -0.851, 14.826], [-1.502, -0.324, 14.956], [-5.682, 1.351, 14.799], [-8.209, 0.447, 14.972], [-7.139, 3.34, 14.968], [-7.774, -4.006, 14.859], [-10.86, 0.078, 14.867], [-2.989, 1.697, 14.813], [-6.758, -1.582, 15.088], [-2.942, 0.006, 17.152], [-10.886, -1.565, 17.245], [-6.712, -3.081, 17.141], [-7.097, 1.563, 17.193], [-8.223, -1.053, 17.181], [-4.033, -2.519, 17.112], [-4.406, 2.058, 17.097], [-7.775, -5.64, 17.138], [-5.622, -0.422, 17.067], [-5.969, 4.154, 17.142], [-9.388, -3.564, 17.047], [-9.748, 1.075, 17.083], [-2.923, -1.489, 19.391], [-3.282, 3.1, 19.366], [-6.69, -4.542, 19.261], [-7.1, 0.052, 19.314], [-8.226, -2.567, 19.38], [-8.582, 2.055, 19.373], [-4.435, 0.494, 19.364], [-4.786, 5.109, 19.463], [-5.601, -1.977, 19.343], [-5.958, 2.635, 19.371], [-1.821, 1.046, 19.271], [-9.802, -0.472, 19.369]]}}, {"contact_face": "(110)", "contact_strains_percent": [3.0, -5.9], "area_angstrom2": 74.5, "formula": "Ga64O96Pd46V25", "electron_barrier_eV": 0.61, "hole_barrier_eV": 3.57, "interface_energy_J_per_m2": 1.1, "rough_electron_barriers_at_the_semiconductors_upper_and_lower_faces_from_the_field_in_its_middle_eV": [0.83, 0.4], "k_mesh": [4, 4, 1], "largest_force_eV_per_angstrom": 0.248, "relaxation_settled": false, "thickest_mixed_layer_angstrom": 0.0, "contact_atoms": 71, "contact_atoms_over_3.6_angstrom_from_the_semiconductors": 48, "structure_from_the_learned_potential": {"lattice_angstrom": [[4.557, 6.128, 0.0], [-7.596, 6.128, 0.0], [0.699, -0.747, 36.667]], "species": ["V", "Pd", "Pd", "V", "V", "Pd", "Pd", "Pd", "V", "Pd", "Pd", "Pd", "Pd", "Pd", "Pd", "Pd", "Pd", "Pd", "Pd", "V", "V", "V", "V", "V", "O", "O", "O", "O", "Ga", "Ga", "Ga", "Ga", "O", "O", "O", "O", "Ga", "Ga", "Ga", "Ga", "O", "O", "O", "O", "O", "O", "O", "O", "Ga", "Ga", "Ga", "Ga", "O", "O", "O", "O", "Ga", "Ga", "Ga", "Ga", "O", "O", "O", "O", "O", "O", "O", "O", "Ga", "Ga", "Ga", "Ga", "O", "O", "O", "O", "Ga", "Ga", "Ga", "Ga", "O", "O", "O", "O", "O", "O", "O", "O", "Ga", "Ga", "Ga", "Ga", "O", "O", "O", "O", "Ga", "Ga", "Ga", "Ga", "O", "O", "O", "O", "O", "O", "O", "O", "Ga", "Ga", "Ga", "Ga", "O", "O", "O", "O", "Ga", "Ga", "Ga", "Ga", "O", "O", "O", "O", "O", "O", "O", "O", "Ga", "Ga", "Ga", "Ga", "O", "O", "O", "O", "Ga", "Ga", "Ga", "Ga", "O", "O", "O", "O", "O", "O", "O", "O", "Ga", "Ga", "Ga", "Ga", "O", "O", "O", "O", "Ga", "Ga", "Ga", "Ga", "O", "O", "O", "O", "O", "O", "O", "O", "Ga", "Ga", "Ga", "Ga", "O", "O", "O", "O", "Ga", "Ga", "Ga", "Ga", "O", "O", "O", "O", "V", "V", "V", "V", "Pd", "Pd", "Pd", "Pd", "Pd", "Pd", "Pd", "Pd", "Pd", "Pd", "Pd", "Pd", "Pd", "Pd", "Pd", "V", "V", "V", "V", "Pd", "Pd", "Pd", "Pd", "V", "V", "V", "V", "Pd", "Pd", "Pd", "Pd", "Pd", "Pd", "Pd", "Pd", "V", "V", "V", "V", "Pd", "Pd", "Pd", "Pd"], "cartesian_positions_angstrom": [[3.005, 4.001, -14.961], [0.609, 8.834, -15.135], [0.121, 4.331, -15.064], [-5.025, 5.711, -15.286], [-0.801, 6.785, -14.776], [-1.884, 9.894, -14.745], [1.37, 1.971, -15.228], [-2.565, 5.026, -14.945], [-1.297, 2.334, -14.665], [-3.342, 7.581, -14.811], [1.787, 6.336, -14.669], [4.45, 6.094, -14.371], [-1.119, 8.194, -12.748], [-5.24, 6.97, -13.017], [1.291, 3.479, -12.795], [-3.655, 9.192, -12.666], [-4.248, 4.386, -12.811], [1.679, 8.019, -12.668], [-1.368, 4.082, -12.671], [-2.124, 11.2, -12.242], [-2.718, 6.298, -12.441], [2.964, 5.505, -12.289], [0.219, 5.884, -12.391], [-0.216, 1.299, -11.897], [-6.417, 6.313, -10.827], [3.087, 6.378, -10.653], [-2.989, 6.392, -10.704], [0.058, 6.296, -10.664], [-0.055, 9.574, -10.426], [1.529, 3.415, -10.329], [-1.586, 3.463, -10.326], [-3.054, 9.526, -10.23], [-0.048, 2.327, -9.995], [1.467, 8.55, -9.897], [-4.601, 8.473, -9.809], [-1.507, 8.529, -9.797], [1.52, 6.679, -9.421], [-1.488, 6.661, -9.434], [-4.545, 6.635, -9.444], [-0.022, 0.463, -9.262], [-4.597, 4.763, -8.965], [1.53, 4.709, -8.904], [-1.52, 4.725, -8.899], [-3.07, 10.808, -8.786], [-6.075, 6.756, -8.11], [3.004, 6.772, -8.072], [-3.032, 6.749, -8.106], [0.014, 6.755, -8.096], [0.003, 4.83, -7.458], [-1.52, 10.938, -7.421], [-3.034, 4.846, -7.453], [3.027, 4.803, -7.406], [0.003, 2.914, -7.212], [-3.051, 2.949, -7.158], [-4.553, 9.043, -7.105], [-1.52, 9.055, -7.102], [-6.078, 8.095, -6.776], [0.002, 8.095, -6.778], [-3.035, 8.073, -6.772], [-1.529, 2.006, -6.769], [-3.04, 11.34, -6.273], [-4.554, 5.184, -6.3], [1.509, 5.169, -6.29], [-1.512, 5.165, -6.296], [0.005, 7.596, -5.036], [-1.52, 1.49, -5.04], [-3.038, 7.581, -5.028], [-6.083, 7.602, -5.037], [-3.038, 10.878, -4.484], [-4.557, 4.751, -4.484], [1.519, 4.751, -4.484], [-1.519, 4.751, -4.484], [0.0, 3.757, -4.196], [-4.557, 9.885, -4.196], [-3.038, 3.757, -4.196], [-1.519, 9.885, -4.196], [0.0, 1.848, -3.866], [-4.557, 7.976, -3.866], [1.519, 7.976, -3.866], [-1.519, 7.976, -3.866], [-3.038, 12.213, -3.178], [-4.557, 6.085, -3.178], [1.519, 6.085, -3.178], [-1.519, 6.085, -3.178], [0.0, 8.141, -2.462], [-1.519, 2.013, -2.462], [-3.038, 8.141, -2.462], [-6.076, 8.141, -2.462], [0.0, 6.251, -1.775], [3.038, 6.251, -1.775], [-3.038, 6.251, -1.775], [-6.076, 6.251, -1.775], [0.0, 4.341, -1.445], [3.038, 4.341, -1.445], [-3.038, 4.341, -1.445], [-1.519, 10.469, -1.445], [0.0, 9.476, -1.156], [-1.519, 3.348, -1.156], [-3.038, 9.476, -1.156], [1.519, 3.348, -1.156], [0.0, 0.476, -0.616], [-4.557, 6.604, -0.616], [1.519, 6.604, -0.616], [-1.519, 6.604, -0.616], [0.0, 9.008, 0.616], [-1.519, 2.88, 0.616], [-3.038, 9.008, 0.616], [1.519, 2.88, 0.616], [0.0, 0.008, 1.156], [-4.557, 6.136, 1.156], [1.519, 6.136, 1.156], [-1.519, 6.136, 1.156], [0.0, 5.143, 1.445], [3.038, 5.143, 1.445], [-3.038, 5.143, 1.445], [-6.076, 5.143, 1.445], [0.0, 3.233, 1.775], [-4.557, 9.361, 1.775], [-3.038, 3.233, 1.775], [-1.519, 9.361, 1.775], [0.0, 1.343, 2.462], [-4.557, 7.471, 2.462], [1.519, 7.471, 2.462], [-1.519, 7.471, 2.462], [0.0, 9.527, 3.178], [-1.519, 3.399, 3.178], [-3.038, 9.527, 3.178], [1.519, 3.399, 3.178], [0.0, 7.636, 3.866], [-1.519, 1.509, 3.866], [-3.038, 7.636, 3.866], [-6.076, 7.636, 3.866], [0.0, 5.727, 4.196], [3.038, 5.727, 4.196], [-3.038, 5.727, 4.196], [-6.076, 5.727, 4.196], [-4.557, 4.734, 4.484], [-1.519, 4.734, 4.484], [-3.038, 10.861, 4.484], [1.519, 4.734, 4.484], [-0.002, 1.883, 5.033], [-4.559, 8.028, 5.026], [1.522, 8.006, 5.028], [-1.518, 8.015, 5.031], [-4.556, 4.267, 6.263], [-1.51, 4.298, 6.284], [-3.048, 10.432, 6.296], [1.516, 4.314, 6.298], [1.523, 7.499, 6.765], [0.001, 1.374, 6.775], [-4.557, 7.533, 6.771], [-1.522, 7.527, 6.779], [-3.04, 6.558, 7.101], [-6.069, 6.546, 7.104], [-0.004, 6.566, 7.155], [3.04, 6.55, 7.151], [-3.031, 4.662, 7.407], [-1.516, 10.782, 7.409], [-0.003, 4.666, 7.454], [3.03, 4.655, 7.471], [-3.027, 2.716, 8.075], [-0.008, 2.716, 8.089], [-1.525, 8.872, 8.093], [-4.572, 8.847, 8.109], [-4.538, 4.792, 8.786], [-1.507, 4.782, 8.878], [1.501, 4.757, 8.919], [-3.09, 10.885, 8.935], [0.008, 8.979, 9.353], [-1.512, 2.813, 9.386], [1.492, 2.807, 9.405], [-3.035, 9.009, 9.454], [-3.004, 7.142, 9.812], [-6.143, 7.05, 9.81], [-0.011, 7.148, 9.923], [3.029, 7.094, 9.928], [-4.562, 6.107, 10.145], [-1.531, 6.082, 10.313], [1.504, 6.084, 10.327], [-3.082, 12.164, 10.419], [-3.014, 3.27, 10.575], [-1.422, 9.485, 10.628], [-0.041, 3.153, 10.67], [-4.624, 9.15, 10.706], [-3.174, 3.86, 12.195], [-1.03, 10.199, 12.208], [0.106, 3.535, 12.368], [-4.918, 9.11, 12.435], [1.562, 5.414, 12.692], [-1.382, 5.634, 12.768], [-4.105, 6.195, 12.59], [-3.346, 11.024, 12.826], [0.305, 7.746, 12.674], [-6.634, 7.258, 12.71], [-2.415, 8.341, 13.054], [-1.851, 2.798, 14.12], [0.085, 9.34, 14.722], [2.487, 4.171, 14.922], [-4.336, 7.757, 14.846], [-5.799, 5.508, 14.639], [3.726, 6.539, 15.051], [-0.263, 4.803, 15.062], [-1.509, 7.217, 15.289], [-2.613, 9.683, 15.263], [-3.059, 5.276, 14.851], [1.174, 6.871, 14.918], [0.709, 2.397, 14.823], [-2.503, 3.947, 16.954], [1.646, 5.426, 17.146], [-6.273, 7.048, 16.85], [-2.034, 8.608, 17.586], [3.202, 7.422, 17.4], [-4.721, 8.991, 17.281], [-0.63, 10.556, 16.942], [-1.011, 5.932, 17.447], [-3.572, 6.443, 17.11], [0.574, 7.881, 17.12], [0.094, 3.284, 17.218], [-3.226, 11.07, 17.432], [0.393, 9.559, 19.262], [0.036, 4.908, 19.48], [4.253, 6.419, 19.832], [-3.73, 7.956, 19.536], [1.66, 6.824, 19.348], [1.21, 2.258, 19.241], [-2.273, 10.03, 19.778], [-2.64, 5.43, 19.4], [-5.349, 5.847, 19.132], [-0.964, 7.351, 19.767], [-1.441, 2.728, 19.559], [2.681, 4.288, 19.534]]}, "structure_relaxed_in_r2scan": {"lattice_angstrom": [[4.557, 6.128, 0.0], [-7.596, 6.128, 0.0], [1.568, -0.342, 36.482]], "species": ["V", "Pd", "Pd", "V", "V", "Pd", "Pd", "Pd", "V", "Pd", "Pd", "Pd", "Pd", "Pd", "Pd", "Pd", "Pd", "Pd", "Pd", "V", "V", "V", "V", "V", "O", "O", "O", "O", "Ga", "Ga", "Ga", "Ga", "O", "O", "O", "O", "Ga", "Ga", "Ga", "Ga", "O", "O", "O", "O", "O", "O", "O", "O", "Ga", "Ga", "Ga", "Ga", "O", "O", "O", "O", "Ga", "Ga", "Ga", "Ga", "O", "O", "O", "O", "O", "O", "O", "O", "Ga", "Ga", "Ga", "Ga", "O", "O", "O", "O", "Ga", "Ga", "Ga", "Ga", "O", "O", "O", "O", "O", "O", "O", "O", "Ga", "Ga", "Ga", "Ga", "O", "O", "O", "O", "Ga", "Ga", "Ga", "Ga", "O", "O", "O", "O", "O", "O", "O", "O", "Ga", "Ga", "Ga", "Ga", "O", "O", "O", "O", "Ga", "Ga", "Ga", "Ga", "O", "O", "O", "O", "O", "O", "O", "O", "Ga", "Ga", "Ga", "Ga", "O", "O", "O", "O", "Ga", "Ga", "Ga", "Ga", "O", "O", "O", "O", "O", "O", "O", "O", "Ga", "Ga", "Ga", "Ga", "O", "O", "O", "O", "Ga", "Ga", "Ga", "Ga", "O", "O", "O", "O", "O", "O", "O", "O", "Ga", "Ga", "Ga", "Ga", "O", "O", "O", "O", "Ga", "Ga", "Ga", "Ga", "O", "O", "O", "O", "V", "V", "V", "V", "Pd", "Pd", "Pd", "Pd", "Pd", "Pd", "Pd", "Pd", "Pd", "Pd", "Pd", "Pd", "Pd", "Pd", "Pd", "V", "V", "V", "V", "Pd", "Pd", "Pd", "Pd", "V", "V", "V", "V", "Pd", "Pd", "Pd", "Pd", "Pd", "Pd", "Pd", "Pd", "V", "V", "V", "V", "Pd", "Pd", "Pd", "Pd"], "cartesian_positions_angstrom": [[2.881, 4.184, -15.065], [0.573, 9.002, -14.976], [0.049, 4.441, -15.002], [-5.058, 5.816, -14.948], [-0.872, 7.008, -14.847], [-2.008, 9.983, -14.887], [1.374, 2.084, -14.97], [-2.578, 5.173, -14.854], [-1.345, 2.396, -14.639], [-3.411, 7.732, -14.755], [1.667, 6.477, -14.685], [4.353, 6.189, -14.456], [-1.083, 8.47, -12.741], [-5.034, 7.288, -12.753], [1.298, 3.677, -12.713], [-3.562, 9.609, -12.639], [-4.121, 4.539, -12.684], [1.66, 8.113, -12.578], [-1.352, 4.09, -12.646], [-1.96, 11.439, -12.396], [-2.502, 6.443, -12.436], [2.826, 5.743, -12.397], [0.078, 6.042, -12.349], [-0.125, 1.266, -11.928], [-6.352, 6.297, -10.783], [3.078, 6.378, -10.666], [-2.947, 6.474, -10.688], [0.037, 6.342, -10.604], [-0.047, 9.569, -10.417], [1.539, 3.44, -10.319], [-1.56, 3.472, -10.314], [-3.055, 9.478, -10.246], [-0.027, 2.339, -9.977], [1.487, 8.559, -9.857], [-4.612, 8.476, -9.761], [-1.493, 8.574, -9.706], [1.531, 6.696, -9.406], [-1.492, 6.696, -9.391], [-4.538, 6.629, -9.481], [-0.02, 0.477, -9.293], [-4.568, 4.775, -8.923], [1.532, 4.73, -8.857], [-1.513, 4.738, -8.852], [-3.071, 10.818, -8.798], [-6.085, 6.755, -8.094], [3.021, 6.785, -8.063], [-3.029, 6.767, -8.076], [0.02, 6.772, -8.054], [0.006, 4.849, -7.453], [-1.522, 10.958, -7.44], [-3.035, 4.862, -7.461], [3.028, 4.818, -7.422], [0.009, 2.936, -7.15], [-3.045, 2.969, -7.103], [-4.557, 9.066, -7.048], [-1.522, 9.088, -7.032], [-6.075, 8.092, -6.785], [0.003, 8.12, -6.772], [-3.036, 8.094, -6.773], [-1.524, 2.013, -6.772], [-3.043, 11.343, -6.26], [-4.558, 5.194, -6.28], [1.516, 5.187, -6.267], [-1.512, 5.18, -6.272], [0.005, 7.617, -5.016], [-1.52, 1.504, -5.023], [-3.038, 7.604, -5.012], [-6.082, 7.617, -5.021], [-3.038, 10.878, -4.484], [-4.557, 4.751, -4.484], [1.519, 4.751, -4.484], [-1.519, 4.751, -4.484], [0.0, 3.757, -4.196], [-4.557, 9.885, -4.196], [-3.038, 3.757, -4.196], [-1.519, 9.885, -4.196], [0.0, 1.848, -3.866], [-4.557, 7.976, -3.866], [1.519, 7.976, -3.866], [-1.519, 7.976, -3.866], [-3.038, 12.213, -3.178], [-4.557, 6.085, -3.178], [1.519, 6.085, -3.178], [-1.519, 6.085, -3.178], [0.0, 8.141, -2.462], [-1.519, 2.013, -2.462], [-3.038, 8.141, -2.462], [-6.076, 8.141, -2.462], [0.0, 6.251, -1.775], [3.038, 6.251, -1.775], [-3.038, 6.251, -1.775], [-6.076, 6.251, -1.775], [0.0, 4.341, -1.445], [3.038, 4.341, -1.445], [-3.038, 4.341, -1.445], [-1.519, 10.469, -1.445], [0.0, 9.476, -1.156], [-1.519, 3.348, -1.156], [-3.038, 9.476, -1.156], [1.519, 3.348, -1.156], [0.0, 0.476, -0.616], [-4.557, 6.604, -0.616], [1.519, 6.604, -0.616], [-1.519, 6.604, -0.616], [0.0, 9.008, 0.616], [-1.519, 2.88, 0.616], [-3.038, 9.008, 0.616], [1.519, 2.88, 0.616], [0.0, 0.008, 1.156], [-4.557, 6.136, 1.156], [1.519, 6.136, 1.156], [-1.519, 6.136, 1.156], [0.0, 5.143, 1.445], [3.038, 5.143, 1.445], [-3.038, 5.143, 1.445], [-6.076, 5.143, 1.445], [0.0, 3.233, 1.775], [-4.557, 9.361, 1.775], [-3.038, 3.233, 1.775], [-1.519, 9.361, 1.775], [0.0, 1.343, 2.462], [-4.557, 7.471, 2.462], [1.519, 7.471, 2.462], [-1.519, 7.471, 2.462], [0.0, 9.527, 3.178], [-1.519, 3.399, 3.178], [-3.038, 9.527, 3.178], [1.519, 3.399, 3.178], [0.0, 7.636, 3.866], [-1.519, 1.509, 3.866], [-3.038, 7.636, 3.866], [-6.076, 7.636, 3.866], [0.0, 5.727, 4.196], [3.038, 5.727, 4.196], [-3.038, 5.727, 4.196], [-6.076, 5.727, 4.196], [-4.557, 4.734, 4.484], [-1.519, 4.734, 4.484], [-3.038, 10.861, 4.484], [1.519, 4.734, 4.484], [0.001, 1.867, 5.018], [-4.557, 7.999, 5.014], [1.521, 7.995, 5.01], [-1.517, 7.996, 5.013], [-4.553, 4.283, 6.258], [-1.507, 4.293, 6.267], [-3.036, 10.422, 6.273], [1.523, 4.298, 6.27], [1.531, 7.506, 6.768], [0.006, 1.385, 6.784], [-4.551, 7.517, 6.779], [-1.514, 7.517, 6.778], [-3.031, 6.542, 7.06], [-6.07, 6.54, 7.072], [0.007, 6.548, 7.088], [3.048, 6.538, 7.079], [-3.026, 4.654, 7.432], [-1.514, 10.781, 7.442], [0.01, 4.657, 7.453], [3.045, 4.647, 7.458], [-3.019, 2.718, 8.059], [0.02, 2.725, 8.084], [-1.513, 8.859, 8.069], [-4.556, 8.842, 8.089], [-4.533, 4.792, 8.802], [-1.5, 4.776, 8.848], [1.547, 4.776, 8.849], [-3.052, 10.881, 8.882], [0.017, 8.963, 9.345], [-1.487, 2.854, 9.411], [1.531, 2.814, 9.411], [-3.028, 8.987, 9.448], [-2.991, 7.123, 9.812], [-6.105, 7.071, 9.83], [0.004, 7.118, 9.859], [3.083, 7.132, 9.837], [-4.535, 6.104, 10.234], [-1.512, 6.067, 10.346], [1.549, 6.116, 10.257], [-3.05, 12.179, 10.386], [-3.026, 3.211, 10.582], [-1.429, 9.392, 10.612], [0.026, 3.267, 10.656], [-4.577, 9.184, 10.688], [-3.249, 3.757, 12.22], [-1.142, 9.958, 12.264], [0.276, 3.762, 12.317], [-4.915, 9.283, 12.436], [1.888, 5.665, 12.614], [-1.536, 5.47, 12.764], [-4.414, 5.951, 12.676], [-3.121, 11.216, 12.729], [0.114, 7.616, 12.643], [-6.701, 7.515, 12.919], [-2.644, 8.056, 12.827], [-1.784, 2.826, 14.052], [0.133, 9.395, 14.632], [2.427, 4.218, 14.809], [-4.345, 7.753, 14.82], [-5.815, 5.545, 14.933], [3.73, 6.582, 14.958], [-0.261, 4.817, 15.047], [-1.44, 7.274, 15.064], [-2.686, 9.648, 15.008], [-3.005, 5.263, 14.973], [1.168, 6.913, 14.817], [0.736, 2.401, 15.062], [-1.932, 4.275, 17.137], [2.122, 5.861, 17.021], [-5.811, 7.325, 17.114], [-1.548, 8.904, 17.22], [3.668, 7.824, 17.301], [-4.191, 9.288, 17.038], [-0.088, 10.882, 17.091], [-0.494, 6.32, 17.291], [-3.126, 6.754, 17.116], [1.066, 8.314, 16.98], [0.754, 3.665, 17.27], [-2.76, 11.326, 17.165], [1.119, 9.969, 19.328], [0.625, 5.398, 19.383], [4.883, 6.78, 19.563], [-3.101, 8.383, 19.367], [2.254, 7.352, 19.213], [1.864, 2.644, 19.337], [-1.617, 10.4, 19.461], [-1.992, 5.893, 19.406], [-4.647, 6.242, 19.344], [-0.387, 7.845, 19.488], [-0.714, 3.122, 19.518], [3.253, 4.712, 19.303]]}}, {"contact_face": "(110)", "contact_strains_percent": [3.0, -5.9], "area_angstrom2": 74.5, "formula": "Ga64O96Pd47V25", "electron_barrier_eV": 0.43, "hole_barrier_eV": 3.75, "interface_energy_J_per_m2": 1.21, "k_mesh": [4, 4, 1], "largest_force_eV_per_angstrom": 0.096, "relaxation_settled": true, "thickest_mixed_layer_angstrom": 0.0, "contact_atoms": 72, "contact_atoms_over_3.6_angstrom_from_the_semiconductors": 48, "structure_from_the_learned_potential": {"lattice_angstrom": [[4.557, 6.128, 0.0], [-7.596, 6.128, 0.0], [-0.36, 3.735, 36.493]], "species": ["V", "V", "V", "Pd", "Pd", "Pd", "V", "Pd", "Pd", "Pd", "Pd", "Pd", "Pd", "Pd", "Pd", "Pd", "Pd", "Pd", "Pd", "V", "V", "V", "Pd", "V", "O", "O", "O", "O", "Ga", "Ga", "Ga", "Ga", "O", "O", "O", "O", "Ga", "Ga", "Ga", "Ga", "O", "O", "O", "O", "O", "O", "O", "O", "Ga", "Ga", "Ga", "Ga", "O", "O", "O", "O", "Ga", "Ga", "Ga", "Ga", "O", "O", "O", "O", "O", "O", "O", "O", "Ga", "Ga", "Ga", "Ga", "O", "O", "O", "O", "Ga", "Ga", "Ga", "Ga", "O", "O", "O", "O", "O", "O", "O", "O", "Ga", "Ga", "Ga", "Ga", "O", "O", "O", "O", "Ga", "Ga", "Ga", "Ga", "O", "O", "O", "O", "O", "O", "O", "O", "Ga", "Ga", "Ga", "Ga", "O", "O", "O", "O", "Ga", "Ga", "Ga", "Ga", "O", "O", "O", "O", "O", "O", "O", "O", "Ga", "Ga", "Ga", "Ga", "O", "O", "O", "O", "Ga", "Ga", "Ga", "Ga", "O", "O", "O", "O", "O", "O", "O", "O", "Ga", "Ga", "Ga", "Ga", "O", "O", "O", "O", "Ga", "Ga", "Ga", "Ga", "O", "O", "O", "O", "O", "O", "O", "O", "Ga", "Ga", "Ga", "Ga", "O", "O", "O", "O", "Ga", "Ga", "Ga", "Ga", "O", "O", "O", "O", "V", "V", "V", "V", "V", "Pd", "Pd", "Pd", "Pd", "Pd", "Pd", "Pd", "Pd", "Pd", "Pd", "Pd", "V", "V", "Pd", "V", "Pd", "Pd", "Pd", "V", "Pd", "Pd", "Pd", "Pd", "V", "V", "V", "V", "Pd", "Pd", "Pd", "Pd", "Pd", "Pd", "Pd", "Pd", "V", "V", "V", "V", "Pd", "Pd", "Pd", "Pd"], "cartesian_positions_angstrom": [[2.884, 3.894, -14.913], [-5.156, 5.41, -15.001], [-0.91, 6.734, -14.876], [1.379, 1.92, -15.063], [0.586, 8.729, -14.985], [0.11, 4.284, -15.013], [-1.299, 2.223, -14.761], [-2.096, 9.631, -14.882], [-2.565, 4.846, -14.951], [-3.48, 7.327, -14.901], [1.754, 6.268, -14.674], [4.413, 5.973, -14.425], [-5.273, 6.799, -12.916], [-1.128, 8.13, -12.775], [-3.767, 8.981, -12.751], [-4.075, 4.242, -12.728], [1.251, 3.459, -12.732], [1.778, 7.916, -12.63], [-1.357, 4.019, -12.665], [-2.718, 6.247, -12.464], [0.203, 5.871, -12.372], [2.953, 5.476, -12.353], [-2.098, 10.835, -12.076], [-0.103, 1.229, -11.895], [-2.987, 6.388, -10.722], [-6.271, 6.494, -10.714], [3.139, 6.315, -10.697], [0.065, 6.246, -10.654], [-0.071, 9.564, -10.395], [-1.598, 3.454, -10.322], [1.529, 3.406, -10.292], [-3.023, 9.512, -10.218], [-0.074, 2.339, -9.99], [1.469, 8.51, -9.922], [-1.497, 8.493, -9.795], [-4.562, 8.517, -9.798], [-4.603, 6.637, -9.513], [1.535, 6.655, -9.422], [-1.507, 6.637, -9.424], [0.012, 0.474, -9.256], [-4.594, 4.755, -8.962], [-1.53, 4.716, -8.9], [1.54, 4.709, -8.893], [-3.054, 10.819, -8.795], [-3.046, 6.746, -8.122], [0.014, 6.744, -8.097], [3.016, 6.774, -8.088], [-6.063, 6.76, -8.069], [-3.047, 4.85, -7.463], [0.002, 4.835, -7.442], [-1.517, 10.943, -7.414], [3.037, 4.806, -7.405], [0.006, 2.92, -7.207], [-3.052, 2.945, -7.174], [-1.524, 9.054, -7.107], [-4.551, 9.052, -7.093], [-3.037, 8.063, -6.785], [0.001, 8.095, -6.785], [-6.074, 8.103, -6.761], [-1.53, 2.008, -6.775], [-3.04, 11.344, -6.271], [-4.554, 5.18, -6.296], [1.515, 5.176, -6.288], [-1.519, 5.166, -6.297], [0.005, 7.6, -5.038], [-1.52, 1.492, -5.042], [-3.038, 7.585, -5.032], [-6.082, 7.601, -5.026], [-3.038, 10.878, -4.484], [-4.557, 4.751, -4.484], [1.519, 4.751, -4.484], [-1.519, 4.751, -4.484], [0.0, 3.757, -4.196], [-4.557, 9.885, -4.196], [-3.038, 3.757, -4.196], [-1.519, 9.885, -4.196], [0.0, 1.848, -3.866], [-4.557, 7.976, -3.866], [1.519, 7.976, -3.866], [-1.519, 7.976, -3.866], [-3.038, 12.213, -3.178], [-4.557, 6.085, -3.178], [1.519, 6.085, -3.178], [-1.519, 6.085, -3.178], [0.0, 8.141, -2.462], [-1.519, 2.013, -2.462], [-3.038, 8.141, -2.462], [-6.076, 8.141, -2.462], [0.0, 6.251, -1.775], [3.038, 6.251, -1.775], [-3.038, 6.251, -1.775], [-6.076, 6.251, -1.775], [0.0, 4.341, -1.445], [3.038, 4.341, -1.445], [-3.038, 4.341, -1.445], [-1.519, 10.469, -1.445], [0.0, 9.476, -1.156], [-1.519, 3.348, -1.156], [-3.038, 9.476, -1.156], [1.519, 3.348, -1.156], [0.0, 0.476, -0.616], [-4.557, 6.604, -0.616], [1.519, 6.604, -0.616], [-1.519, 6.604, -0.616], [0.0, 9.008, 0.616], [-1.519, 2.88, 0.616], [-3.038, 9.008, 0.616], [1.519, 2.88, 0.616], [0.0, 0.008, 1.156], [-4.557, 6.136, 1.156], [1.519, 6.136, 1.156], [-1.519, 6.136, 1.156], [0.0, 5.143, 1.445], [3.038, 5.143, 1.445], [-3.038, 5.143, 1.445], [-6.076, 5.143, 1.445], [0.0, 3.233, 1.775], [-4.557, 9.361, 1.775], [-3.038, 3.233, 1.775], [-1.519, 9.361, 1.775], [0.0, 1.343, 2.462], [-4.557, 7.471, 2.462], [1.519, 7.471, 2.462], [-1.519, 7.471, 2.462], [0.0, 9.527, 3.178], [-1.519, 3.399, 3.178], [-3.038, 9.527, 3.178], [1.519, 3.399, 3.178], [0.0, 7.636, 3.866], [-1.519, 1.509, 3.866], [-3.038, 7.636, 3.866], [-6.076, 7.636, 3.866], [0.0, 5.727, 4.196], [3.038, 5.727, 4.196], [-3.038, 5.727, 4.196], [-6.076, 5.727, 4.196], [-4.557, 4.734, 4.484], [-1.519, 4.734, 4.484], [-3.038, 10.861, 4.484], [1.519, 4.734, 4.484], [0.001, 1.883, 5.036], [-4.558, 8.01, 5.03], [1.518, 8.018, 5.04], [-1.518, 8.018, 5.025], [-4.556, 4.294, 6.293], [-1.519, 4.287, 6.292], [-3.039, 10.425, 6.282], [1.52, 4.286, 6.277], [-1.516, 7.51, 6.762], [-4.559, 7.503, 6.768], [0.002, 1.395, 6.783], [1.52, 7.53, 6.788], [-3.035, 6.538, 7.093], [0.004, 6.548, 7.119], [3.038, 6.559, 7.126], [-6.079, 6.552, 7.147], [0.009, 4.65, 7.42], [3.038, 4.658, 7.419], [-1.525, 10.779, 7.432], [-3.039, 4.656, 7.439], [-4.567, 8.854, 8.069], [-1.521, 8.848, 8.073], [0.006, 2.739, 8.105], [-3.031, 2.734, 8.136], [1.538, 4.782, 8.851], [-3.026, 10.886, 8.874], [-1.539, 4.77, 8.906], [-4.57, 4.747, 8.908], [-3.053, 8.945, 9.37], [1.53, 2.842, 9.406], [-0.016, 8.993, 9.415], [-1.513, 2.867, 9.447], [-3.08, 7.064, 9.748], [0.037, 7.126, 9.799], [3.092, 7.136, 9.834], [-6.065, 7.113, 9.898], [1.558, 6.101, 10.224], [-1.528, 6.139, 10.242], [-3.013, 12.187, 10.282], [-4.563, 6.05, 10.34], [-4.547, 9.297, 10.628], [0.032, 3.281, 10.659], [-1.568, 9.128, 10.664], [-3.049, 3.129, 10.858], [0.199, 3.772, 12.349], [-2.545, 4.213, 12.365], [-4.477, 9.502, 12.376], [-1.876, 8.971, 12.407], [0.792, 8.361, 12.51], [-5.003, 4.886, 12.585], [1.792, 5.648, 12.594], [-0.827, 6.179, 12.627], [-3.098, 11.499, 12.629], [-3.358, 6.929, 12.626], [-1.226, 1.721, 12.687], [-6.041, 7.58, 12.752], [-1.112, 3.47, 14.682], [-0.778, 7.984, 14.687], [-3.728, 3.913, 14.724], [-3.423, 8.55, 14.741], [1.502, 2.922, 14.821], [1.895, 7.558, 14.769], [3.089, 4.841, 14.9], [-1.858, 10.511, 14.864], [-4.924, 6.375, 14.974], [0.429, 5.549, 14.947], [-0.03, 0.937, 15.006], [-2.249, 5.969, 14.916], [0.872, 8.504, 17.006], [-3.315, 6.95, 17.09], [-2.902, 11.513, 17.128], [0.501, 3.925, 17.069], [-4.81, 4.95, 17.167], [-4.413, 9.516, 17.116], [-1.018, 1.977, 17.229], [-0.649, 6.509, 17.15], [2.045, 6.094, 17.084], [-2.165, 4.493, 17.083], [-1.785, 9.068, 17.028], [-6.021, 7.596, 17.154], [-2.224, 2.87, 19.44], [-1.831, 7.401, 19.347], [-6.009, 5.862, 19.406], [2.055, 4.385, 19.279], [-3.354, 5.408, 19.284], [-2.954, 9.991, 19.265], [0.415, 2.474, 19.353], [0.802, 6.995, 19.198], [3.49, 6.58, 19.396], [-0.676, 4.965, 19.438], [-0.303, 9.564, 19.318], [-4.511, 8.035, 19.355]]}, "structure_relaxed_in_r2scan": {"lattice_angstrom": [[4.557, 6.128, 0.0], [-7.596, 6.128, 0.0], [-0.493, 3.702, 36.441]], "species": ["V", "V", "V", "Pd", "Pd", "Pd", "V", "Pd", "Pd", "Pd", "Pd", "Pd", "Pd", "Pd", "Pd", "Pd", "Pd", "Pd", "Pd", "V", "V", "V", "Pd", "V", "O", "O", "O", "O", "Ga", "Ga", "Ga", "Ga", "O", "O", "O", "O", "Ga", "Ga", "Ga", "Ga", "O", "O", "O", "O", "O", "O", "O", "O", "Ga", "Ga", "Ga", "Ga", "O", "O", "O", "O", "Ga", "Ga", "Ga", "Ga", "O", "O", "O", "O", "O", "O", "O", "O", "Ga", "Ga", "Ga", "Ga", "O", "O", "O", "O", "Ga", "Ga", "Ga", "Ga", "O", "O", "O", "O", "O", "O", "O", "O", "Ga", "Ga", "Ga", "Ga", "O", "O", "O", "O", "Ga", "Ga", "Ga", "Ga", "O", "O", "O", "O", "O", "O", "O", "O", "Ga", "Ga", "Ga", "Ga", "O", "O", "O", "O", "Ga", "Ga", "Ga", "Ga", "O", "O", "O", "O", "O", "O", "O", "O", "Ga", "Ga", "Ga", "Ga", "O", "O", "O", "O", "Ga", "Ga", "Ga", "Ga", "O", "O", "O", "O", "O", "O", "O", "O", "Ga", "Ga", "Ga", "Ga", "O", "O", "O", "O", "Ga", "Ga", "Ga", "Ga", "O", "O", "O", "O", "O", "O", "O", "O", "Ga", "Ga", "Ga", "Ga", "O", "O", "O", "O", "Ga", "Ga", "Ga", "Ga", "O", "O", "O", "O", "V", "V", "V", "V", "V", "Pd", "Pd", "Pd", "Pd", "Pd", "Pd", "Pd", "Pd", "Pd", "Pd", "Pd", "V", "V", "Pd", "V", "Pd", "Pd", "Pd", "V", "Pd", "Pd", "Pd", "Pd", "V", "V", "V", "V", "Pd", "Pd", "Pd", "Pd", "Pd", "Pd", "Pd", "Pd", "V", "V", "V", "V", "Pd", "Pd", "Pd", "Pd"], "cartesian_positions_angstrom": [[2.91, 3.918, -14.876], [-5.139, 5.489, -15.01], [-0.883, 6.75, -14.898], [1.44, 1.941, -15.065], [0.616, 8.744, -14.947], [0.102, 4.286, -14.997], [-1.332, 2.212, -14.803], [-2.07, 9.7, -14.873], [-2.545, 4.872, -14.912], [-3.427, 7.376, -14.883], [1.751, 6.251, -14.607], [4.42, 6.056, -14.425], [-5.23, 6.808, -12.923], [-1.121, 8.188, -12.795], [-3.76, 9.009, -12.717], [-4.061, 4.237, -12.704], [1.262, 3.528, -12.715], [1.692, 7.867, -12.545], [-1.359, 3.895, -12.681], [-2.603, 6.197, -12.466], [0.055, 5.847, -12.349], [2.99, 5.496, -12.352], [-2.089, 10.868, -12.082], [-0.044, 1.164, -11.929], [-2.987, 6.41, -10.725], [-6.264, 6.467, -10.68], [3.131, 6.322, -10.689], [0.031, 6.25, -10.626], [-0.076, 9.56, -10.404], [-1.582, 3.456, -10.315], [1.544, 3.409, -10.3], [-3.019, 9.508, -10.229], [-0.053, 2.346, -9.981], [1.474, 8.506, -9.909], [-1.494, 8.51, -9.736], [-4.559, 8.516, -9.753], [-4.592, 6.634, -9.532], [1.526, 6.657, -9.418], [-1.518, 6.651, -9.415], [0.007, 0.492, -9.26], [-4.582, 4.759, -8.93], [-1.533, 4.716, -8.863], [1.537, 4.716, -8.86], [-3.054, 10.827, -8.776], [-3.042, 6.754, -8.099], [0.012, 6.753, -8.073], [3.017, 6.783, -8.074], [-6.07, 6.764, -8.051], [-3.051, 4.858, -7.473], [0.0, 4.846, -7.448], [-1.518, 10.961, -7.428], [3.035, 4.819, -7.416], [0.006, 2.936, -7.155], [-3.053, 2.957, -7.131], [-1.526, 9.077, -7.052], [-4.552, 9.071, -7.042], [-3.038, 8.077, -6.788], [-0.004, 8.104, -6.786], [-6.072, 8.106, -6.765], [-1.53, 2.013, -6.777], [-3.043, 11.35, -6.254], [-4.554, 5.184, -6.279], [1.515, 5.184, -6.27], [-1.521, 5.171, -6.278], [0.005, 7.617, -5.023], [-1.521, 1.508, -5.028], [-3.038, 7.604, -5.019], [-6.082, 7.618, -5.012], [-3.038, 10.878, -4.484], [-4.557, 4.751, -4.484], [1.519, 4.751, -4.484], [-1.519, 4.751, -4.484], [0.0, 3.757, -4.196], [-4.557, 9.885, -4.196], [-3.038, 3.757, -4.196], [-1.519, 9.885, -4.196], [0.0, 1.848, -3.866], [-4.557, 7.976, -3.866], [1.519, 7.976, -3.866], [-1.519, 7.976, -3.866], [-3.038, 12.213, -3.178], [-4.557, 6.085, -3.178], [1.519, 6.085, -3.178], [-1.519, 6.085, -3.178], [0.0, 8.141, -2.462], [-1.519, 2.013, -2.462], [-3.038, 8.141, -2.462], [-6.076, 8.141, -2.462], [0.0, 6.251, -1.775], [3.038, 6.251, -1.775], [-3.038, 6.251, -1.775], [-6.076, 6.251, -1.775], [0.0, 4.341, -1.445], [3.038, 4.341, -1.445], [-3.038, 4.341, -1.445], [-1.519, 10.469, -1.445], [0.0, 9.476, -1.156], [-1.519, 3.348, -1.156], [-3.038, 9.476, -1.156], [1.519, 3.348, -1.156], [0.0, 0.476, -0.616], [-4.557, 6.604, -0.616], [1.519, 6.604, -0.616], [-1.519, 6.604, -0.616], [0.0, 9.008, 0.616], [-1.519, 2.88, 0.616], [-3.038, 9.008, 0.616], [1.519, 2.88, 0.616], [0.0, 0.008, 1.156], [-4.557, 6.136, 1.156], [1.519, 6.136, 1.156], [-1.519, 6.136, 1.156], [0.0, 5.143, 1.445], [3.038, 5.143, 1.445], [-3.038, 5.143, 1.445], [-6.076, 5.143, 1.445], [0.0, 3.233, 1.775], [-4.557, 9.361, 1.775], [-3.038, 3.233, 1.775], [-1.519, 9.361, 1.775], [0.0, 1.343, 2.462], [-4.557, 7.471, 2.462], [1.519, 7.471, 2.462], [-1.519, 7.471, 2.462], [0.0, 9.527, 3.178], [-1.519, 3.399, 3.178], [-3.038, 9.527, 3.178], [1.519, 3.399, 3.178], [0.0, 7.636, 3.866], [-1.519, 1.509, 3.866], [-3.038, 7.636, 3.866], [-6.076, 7.636, 3.866], [0.0, 5.727, 4.196], [3.038, 5.727, 4.196], [-3.038, 5.727, 4.196], [-6.076, 5.727, 4.196], [-4.557, 4.734, 4.484], [-1.519, 4.734, 4.484], [-3.038, 10.861, 4.484], [1.519, 4.734, 4.484], [0.002, 1.862, 5.022], [-4.557, 7.989, 5.013], [1.519, 7.994, 5.029], [-1.516, 7.995, 5.013], [-4.546, 4.278, 6.276], [-1.512, 4.275, 6.274], [-3.03, 10.404, 6.262], [1.524, 4.27, 6.256], [-1.508, 7.483, 6.763], [-4.55, 7.471, 6.762], [0.006, 1.368, 6.781], [1.528, 7.509, 6.794], [-3.026, 6.505, 7.045], [0.013, 6.522, 7.088], [3.044, 6.526, 7.078], [-6.073, 6.516, 7.089], [0.015, 4.623, 7.431], [3.047, 4.628, 7.419], [-1.513, 10.751, 7.442], [-3.028, 4.629, 7.458], [-4.554, 8.825, 8.038], [-1.504, 8.824, 8.056], [0.017, 2.71, 8.082], [-3.012, 2.709, 8.127], [1.554, 4.756, 8.81], [-3.016, 10.855, 8.843], [-1.511, 4.745, 8.878], [-4.553, 4.721, 8.883], [-3.035, 8.905, 9.348], [1.542, 2.796, 9.38], [0.007, 8.972, 9.423], [-1.49, 2.843, 9.46], [-3.06, 7.035, 9.707], [0.056, 7.113, 9.812], [3.112, 7.107, 9.805], [-6.052, 7.069, 9.839], [1.579, 6.061, 10.213], [-1.515, 6.119, 10.27], [-2.993, 12.156, 10.288], [-4.544, 6.036, 10.366], [-4.528, 9.256, 10.586], [0.08, 3.239, 10.647], [-1.551, 9.104, 10.653], [-3.029, 3.106, 10.847], [0.32, 3.747, 12.335], [-2.653, 4.144, 12.445], [-4.495, 9.574, 12.313], [-1.943, 9.117, 12.383], [0.809, 8.23, 12.454], [-4.981, 4.956, 12.634], [1.801, 5.697, 12.588], [-0.86, 6.022, 12.628], [-3.079, 11.54, 12.656], [-3.318, 7.009, 12.608], [-1.158, 1.76, 12.673], [-6.006, 7.608, 12.784], [-1.086, 3.613, 14.645], [-0.803, 8.135, 14.553], [-3.735, 4.035, 14.819], [-3.414, 8.66, 14.71], [1.555, 3.0, 14.858], [1.916, 7.724, 14.699], [3.066, 4.955, 14.877], [-1.849, 10.642, 14.96], [-4.915, 6.511, 14.965], [0.438, 5.721, 14.942], [-0.035, 1.025, 15.006], [-2.203, 6.109, 14.966], [0.791, 8.542, 16.982], [-3.405, 6.994, 17.089], [-2.995, 11.541, 17.125], [0.441, 3.979, 17.016], [-4.895, 4.99, 17.121], [-4.5, 9.53, 17.016], [-1.104, 2.041, 17.2], [-0.727, 6.57, 17.076], [1.986, 6.158, 17.081], [-2.231, 4.536, 17.084], [-1.86, 9.08, 17.021], [-6.103, 7.618, 17.173], [-2.323, 2.904, 19.428], [-1.924, 7.404, 19.299], [-6.11, 5.866, 19.39], [2.004, 4.414, 19.214], [-3.447, 5.417, 19.279], [-3.05, 9.986, 19.262], [0.329, 2.503, 19.303], [0.71, 7.01, 19.194], [3.4, 6.624, 19.392], [-0.734, 4.962, 19.38], [-0.395, 9.568, 19.286], [-4.602, 8.03, 19.344]]}}, {"contact_face": "(011)", "contact_strains_percent": [5.8, -5.0], "area_angstrom2": 74.5, "formula": "Ga64O96Pd48V26", "electron_barrier_eV": 0.4, "hole_barrier_eV": 3.78, "interface_energy_J_per_m2": 1.57, "rough_electron_barriers_at_the_semiconductors_upper_and_lower_faces_from_the_field_in_its_middle_eV": [0.47, 0.34], "k_mesh": [4, 2, 1], "largest_force_eV_per_angstrom": 0.093, "relaxation_settled": true, "thickest_mixed_layer_angstrom": 2.2, "contact_atoms": 74, "contact_atoms_over_3.6_angstrom_from_the_semiconductors": 46, "structure_from_the_learned_potential": {"lattice_angstrom": [[-6.077, 0.0, 0.0], [0.0, -12.256, 0.0], [1.289, 2.833, 37.364]], "species": ["Pd", "Pd", "Pd", "Pd", "Pd", "Pd", "Pd", "Pd", "Pd", "Pd", "Pd", "Pd", "Ga", "V", "Ga", "V", "V", "V", "O", "O", "O", "O", "Ga", "O", "Ga", "O", "O", "O", "V", "Ga", "Ga", "Ga", "Ga", "O", "O", "O", "O", "O", "O", "O", "O", "Ga", "Ga", "Ga", "Ga", "O", "O", "O", "O", "Ga", "Ga", "Ga", "Ga", "O", "O", "O", "O", "O", "O", "O", "O", "Ga", "Ga", "Ga", "Ga", "O", "O", "O", "O", "Ga", "Ga", "Ga", "Ga", "O", "O", "O", "O", "O", "O", "O", "O", "Ga", "Ga", "Ga", "Ga", "O", "O", "O", "O", "Ga", "Ga", "Ga", "Ga", "O", "O", "O", "O", "O", "O", "O", "O", "Ga", "Ga", "Ga", "Ga", "O", "O", "O", "O", "Ga", "Ga", "Ga", "Ga", "O", "O", "O", "O", "O", "O", "O", "O", "Ga", "Ga", "Ga", "Ga", "O", "O", "O", "O", "Ga", "Ga", "Ga", "Ga", "O", "O", "O", "O", "O", "O", "O", "O", "Ga", "Ga", "Ga", "Ga", "O", "O", "O", "O", "Ga", "Ga", "Ga", "Ga", "O", "O", "O", "O", "O", "O", "O", "O", "Ga", "Ga", "Ga", "Ga", "O", "O", "O", "O", "Ga", "Ga", "Ga", "Ga", "O", "O", "O", "O", "V", "V", "V", "Pd", "Pd", "Pd", "Pd", "Pd", "Pd", "Pd", "Pd", "Pd", "Pd", "Pd", "Pd", "V", "V", "V", "V", "V", "V", "Pd", "Pd", "Pd", "Pd", "Pd", "Pd", "Pd", "Pd", "Pd", "Pd", "Pd", "Pd", "V", "V", "V", "V", "V", "V", "Pd", "Pd", "Pd", "Pd", "Pd", "Pd", "Pd", "Pd", "Pd", "Pd", "Pd", "Pd", "V", "V", "V", "V", "V", "V"], "cartesian_positions_angstrom": [[-5.342, -8.346, -14.365], [-1.311, -0.164, -14.333], [-1.32, -6.258, -14.32], [-3.304, -4.256, -14.256], [-5.39, -2.142, -14.253], [-3.281, -10.316, -14.252], [-5.787, -10.692, -13.256], [-3.639, -6.68, -13.134], [-5.772, -4.548, -13.117], [-3.66, -0.5, -13.097], [-1.649, -2.505, -12.95], [-1.657, -8.668, -12.827], [-5.963, -6.96, -12.345], [-1.932, -11.06, -12.12], [-4.028, -2.967, -12.039], [-5.978, -0.746, -12.026], [-2.08, -4.783, -12.016], [-4.38, -9.481, -11.614], [-1.324, -12.268, -10.836], [-4.823, -0.3, -10.728], [-3.033, -5.957, -10.719], [-3.109, -10.587, -10.687], [-2.733, -7.878, -10.699], [-5.962, -6.373, -10.48], [-0.264, -2.654, -10.359], [-4.728, -3.691, -10.314], [-1.469, -4.093, -10.303], [-5.769, -10.061, -10.212], [-5.566, -8.3, -10.103], [-4.534, -5.384, -9.536], [-3.131, -12.028, -9.484], [-0.038, -11.825, -9.394], [-1.482, -5.67, -9.303], [-1.745, -7.593, -9.024], [-0.126, -1.52, -8.802], [-3.07, -1.453, -8.762], [-4.587, -7.604, -8.721], [-1.553, -11.557, -8.225], [-4.608, -11.626, -8.171], [-3.089, -5.473, -8.153], [-6.062, -5.5, -8.085], [-4.567, -1.356, -7.47], [-1.586, -1.346, -7.461], [-3.029, -7.472, -7.468], [-5.988, -7.388, -7.286], [-1.554, -3.265, -7.198], [-0.013, -9.316, -7.208], [-4.585, -3.252, -7.194], [-3.061, -9.363, -7.215], [-1.534, -10.302, -6.83], [-4.578, -10.319, -6.821], [-3.071, -4.181, -6.782], [-0.029, -4.144, -6.755], [-4.48, -7.015, -6.24], [-3.063, -0.922, -6.26], [-1.512, -7.078, -6.318], [-0.024, -0.97, -6.3], [-4.566, -10.75, -5.057], [-3.04, -4.659, -5.036], [-1.518, -10.747, -5.065], [-0.006, -4.677, -5.03], [-4.557, -7.505, -4.484], [-3.038, -1.377, -4.484], [-1.519, -7.505, -4.484], [0.0, -1.377, -4.484], [-4.557, -2.371, -4.196], [-3.038, -8.498, -4.196], [-1.519, -2.371, -4.196], [0.0, -8.498, -4.196], [-4.557, -4.28, -3.866], [-3.038, -10.408, -3.866], [-1.519, -4.28, -3.866], [0.0, -10.408, -3.866], [-4.557, -6.171, -3.178], [-3.038, -0.043, -3.178], [-1.519, -6.171, -3.178], [0.0, -0.043, -3.178], [-4.557, -10.242, -2.462], [-3.038, -4.115, -2.462], [-1.519, -10.242, -2.462], [0.0, -4.115, -2.462], [-4.557, -12.133, -1.775], [-3.038, -6.005, -1.775], [-1.519, -12.133, -1.775], [0.0, -6.005, -1.775], [-4.557, -1.787, -1.445], [-3.038, -7.915, -1.445], [-1.519, -1.787, -1.445], [0.0, -7.915, -1.445], [-4.557, -8.908, -1.156], [-3.038, -2.78, -1.156], [-1.519, -8.908, -1.156], [0.0, -2.78, -1.156], [-4.557, -5.652, -0.616], [-3.038, -11.78, -0.616], [-1.519, -5.652, -0.616], [0.0, -11.78, -0.616], [-4.557, -9.376, 0.616], [-3.038, -3.248, 0.616], [-1.519, -9.376, 0.616], [0.0, -3.248, 0.616], [-4.557, -6.119, 1.156], [-3.038, -12.247, 1.156], [-1.519, -6.119, 1.156], [0.0, -12.247, 1.156], [-4.557, -0.985, 1.445], [-3.038, -7.113, 1.445], [-1.519, -0.985, 1.445], [0.0, -7.113, 1.445], [-4.557, -2.894, 1.775], [-3.038, -9.022, 1.775], [-1.519, -2.894, 1.775], [0.0, -9.022, 1.775], [-4.557, -4.785, 2.462], [-3.038, -10.913, 2.462], [-1.519, -4.785, 2.462], [0.0, -10.913, 2.462], [-4.557, -8.857, 3.178], [-3.038, -2.729, 3.178], [-1.519, -8.857, 3.178], [0.0, -2.729, 3.178], [-4.557, -10.747, 3.866], [-3.038, -4.619, 3.866], [-1.519, -10.747, 3.866], [0.0, -4.619, 3.866], [-4.557, -0.401, 4.196], [-3.038, -6.529, 4.196], [-1.519, -0.401, 4.196], [0.0, -6.529, 4.196], [-4.557, -7.522, 4.484], [-3.038, -1.394, 4.484], [-1.519, -7.522, 4.484], [0.0, -1.394, 4.484], [-4.557, -4.257, 5.039], [-3.032, -10.362, 5.028], [-1.518, -4.252, 5.03], [-0.006, -10.356, 5.027], [-4.557, -7.966, 6.279], [-3.042, -1.834, 6.292], [-1.514, -7.906, 6.313], [-0.0, -1.833, 6.28], [-1.516, -4.758, 6.762], [-3.026, -10.876, 6.764], [-4.559, -4.743, 6.782], [-0.009, -10.855, 6.766], [-4.563, -11.815, 7.089], [-1.51, -11.819, 7.156], [0.001, -5.689, 7.182], [-3.036, -5.684, 7.185], [-3.04, -7.59, 7.442], [-4.579, -1.449, 7.442], [-1.505, -1.456, 7.439], [-6.063, -7.579, 7.456], [-1.501, -3.427, 8.082], [-2.977, -9.535, 8.087], [-4.595, -3.416, 8.114], [-0.038, -9.516, 8.1], [-4.524, -7.466, 8.808], [-3.028, -1.32, 8.84], [-0.035, -1.4, 8.88], [-1.505, -7.507, 9.001], [-4.544, -9.464, 9.24], [-3.033, -3.217, 9.266], [-0.047, -3.339, 9.465], [-1.498, -9.416, 9.502], [-4.557, -11.263, 9.744], [-3.027, -5.051, 9.97], [-6.04, -5.222, 10.043], [-1.458, -11.255, 10.023], [-3.063, -0.015, 10.327], [-4.489, -6.248, 10.369], [-6.005, -0.08, 10.371], [-1.506, -6.254, 10.449], [-4.49, -2.925, 10.681], [-1.618, -3.094, 10.703], [-3.119, -9.097, 10.705], [-5.864, -8.936, 10.749], [-4.401, -8.519, 11.737], [-2.669, -4.088, 11.909], [-4.804, -1.759, 11.991], [-2.918, -6.538, 12.608], [-2.992, -0.368, 12.802], [-0.982, -2.331, 12.84], [-5.009, -4.434, 12.851], [-0.975, -8.546, 12.824], [-5.019, -10.689, 12.94], [-1.378, -4.817, 13.958], [-5.319, -6.883, 13.928], [-3.374, -2.744, 14.047], [-3.385, -8.909, 14.026], [-1.397, -10.93, 14.088], [-5.455, -0.72, 14.187], [-5.77, -9.212, 15.098], [-1.662, -7.215, 15.036], [-3.738, -11.26, 15.19], [-5.736, -3.141, 15.136], [-1.717, -1.051, 15.184], [-3.735, -5.149, 15.099], [-4.026, -7.5, 16.239], [-6.05, -5.492, 16.213], [-2.023, -9.533, 16.305], [-4.031, -1.397, 16.331], [-6.095, -11.547, 16.359], [-1.994, -3.446, 16.267], [-2.374, -5.844, 17.385], [-4.413, -3.824, 17.408], [-0.348, -7.874, 17.398], [-2.413, -11.949, 17.451], [-4.418, -9.894, 17.436], [-0.373, -1.75, 17.422], [-0.697, -10.223, 18.581], [-2.716, -8.187, 18.524], [-4.745, -0.017, 18.561], [-0.676, -4.125, 18.526], [-2.704, -2.084, 18.548], [-4.714, -6.181, 18.522], [-5.069, -8.523, 19.686], [-0.997, -6.479, 19.647], [-3.034, -10.566, 19.699], [-5.043, -2.392, 19.668], [-1.012, -0.351, 19.686], [-3.018, -4.452, 19.668], [-3.392, -6.873, 20.793], [-5.43, -4.802, 20.79], [-1.398, -8.876, 20.822], [-3.408, -0.729, 20.857], [-5.428, -10.942, 20.813], [-1.382, -2.762, 20.8], [-1.69, -11.289, 21.999], [-3.713, -9.223, 21.938], [-5.767, -1.017, 21.932], [-1.675, -5.148, 21.954], [-3.715, -3.103, 21.956], [-5.8, -7.129, 21.9]]}, "structure_relaxed_in_r2scan": {"lattice_angstrom": [[-6.077, 0.0, 0.0], [0.0, -12.256, 0.0], [1.276, 2.849, 37.357]], "species": ["Pd", "Pd", "Pd", "Pd", "Pd", "Pd", "Pd", "Pd", "Pd", "Pd", "Pd", "Pd", "Ga", "V", "Ga", "V", "V", "V", "O", "O", "O", "O", "Ga", "O", "Ga", "O", "O", "O", "V", "Ga", "Ga", "Ga", "Ga", "O", "O", "O", "O", "O", "O", "O", "O", "Ga", "Ga", "Ga", "Ga", "O", "O", "O", "O", "Ga", "Ga", "Ga", "Ga", "O", "O", "O", "O", "O", "O", "O", "O", "Ga", "Ga", "Ga", "Ga", "O", "O", "O", "O", "Ga", "Ga", "Ga", "Ga", "O", "O", "O", "O", "O", "O", "O", "O", "Ga", "Ga", "Ga", "Ga", "O", "O", "O", "O", "Ga", "Ga", "Ga", "Ga", "O", "O", "O", "O", "O", "O", "O", "O", "Ga", "Ga", "Ga", "Ga", "O", "O", "O", "O", "Ga", "Ga", "Ga", "Ga", "O", "O", "O", "O", "O", "O", "O", "O", "Ga", "Ga", "Ga", "Ga", "O", "O", "O", "O", "Ga", "Ga", "Ga", "Ga", "O", "O", "O", "O", "O", "O", "O", "O", "Ga", "Ga", "Ga", "Ga", "O", "O", "O", "O", "Ga", "Ga", "Ga", "Ga", "O", "O", "O", "O", "O", "O", "O", "O", "Ga", "Ga", "Ga", "Ga", "O", "O", "O", "O", "Ga", "Ga", "Ga", "Ga", "O", "O", "O", "O", "V", "V", "V", "Pd", "Pd", "Pd", "Pd", "Pd", "Pd", "Pd", "Pd", "Pd", "Pd", "Pd", "Pd", "V", "V", "V", "V", "V", "V", "Pd", "Pd", "Pd", "Pd", "Pd", "Pd", "Pd", "Pd", "Pd", "Pd", "Pd", "Pd", "V", "V", "V", "V", "V", "V", "Pd", "Pd", "Pd", "Pd", "Pd", "Pd", "Pd", "Pd", "Pd", "Pd", "Pd", "Pd", "V", "V", "V", "V", "V", "V"], "cartesian_positions_angstrom": [[-5.313, -8.34, -14.304], [-1.296, -0.146, -14.332], [-1.283, -6.261, -14.35], [-3.275, -4.348, -14.149], [-5.409, -2.072, -14.258], [-3.193, -10.22, -14.222], [-5.682, -10.728, -13.289], [-3.506, -6.841, -12.986], [-5.818, -4.463, -13.139], [-3.637, -0.447, -13.082], [-1.656, -2.472, -12.876], [-1.486, -8.718, -12.723], [-5.915, -6.841, -12.403], [-1.828, -11.118, -12.102], [-4.056, -2.888, -12.146], [-6.018, -0.681, -11.998], [-2.017, -4.827, -12.026], [-4.252, -9.564, -11.659], [-1.313, -12.296, -10.733], [-4.816, -0.327, -10.68], [-2.962, -5.986, -10.683], [-3.055, -10.637, -10.684], [-2.593, -7.953, -10.633], [-5.925, -6.327, -10.505], [-0.24, -2.654, -10.344], [-4.676, -3.654, -10.378], [-1.458, -4.071, -10.287], [-5.65, -10.029, -10.193], [-5.471, -8.282, -10.226], [-4.496, -5.353, -9.59], [-3.121, -12.105, -9.54], [-0.002, -11.796, -9.362], [-1.465, -5.646, -9.296], [-1.674, -7.562, -8.915], [-0.097, -1.536, -8.764], [-3.053, -1.477, -8.721], [-4.611, -7.607, -8.711], [-1.52, -11.576, -8.179], [-4.58, -11.636, -8.143], [-3.095, -5.449, -8.146], [-6.052, -5.463, -8.087], [-4.56, -1.339, -7.458], [-1.569, -1.319, -7.452], [-3.056, -7.443, -7.461], [-6.024, -7.391, -7.345], [-1.547, -3.236, -7.12], [-0.012, -9.318, -7.155], [-4.58, -3.225, -7.12], [-3.054, -9.341, -7.161], [-1.533, -10.304, -6.825], [-4.569, -10.312, -6.824], [-3.067, -4.17, -6.783], [-0.023, -4.145, -6.754], [-4.518, -7.015, -6.235], [-3.054, -0.903, -6.237], [-1.518, -7.059, -6.292], [-0.013, -0.943, -6.27], [-4.563, -10.736, -5.039], [-3.041, -4.647, -5.019], [-1.52, -10.736, -5.039], [-0.004, -4.659, -5.009], [-4.557, -7.505, -4.484], [-3.038, -1.377, -4.484], [-1.519, -7.505, -4.484], [0.0, -1.377, -4.484], [-4.557, -2.371, -4.196], [-3.038, -8.498, -4.196], [-1.519, -2.371, -4.196], [0.0, -8.498, -4.196], [-4.557, -4.28, -3.866], [-3.038, -10.408, -3.866], [-1.519, -4.28, -3.866], [0.0, -10.408, -3.866], [-4.557, -6.171, -3.178], [-3.038, -0.043, -3.178], [-1.519, -6.171, -3.178], [0.0, -0.043, -3.178], [-4.557, -10.242, -2.462], [-3.038, -4.115, -2.462], [-1.519, -10.242, -2.462], [0.0, -4.115, -2.462], [-4.557, -12.133, -1.775], [-3.038, -6.005, -1.775], [-1.519, -12.133, -1.775], [0.0, -6.005, -1.775], [-4.557, -1.787, -1.445], [-3.038, -7.915, -1.445], [-1.519, -1.787, -1.445], [0.0, -7.915, -1.445], [-4.557, -8.908, -1.156], [-3.038, -2.78, -1.156], [-1.519, -8.908, -1.156], [0.0, -2.78, -1.156], [-4.557, -5.652, -0.616], [-3.038, -11.78, -0.616], [-1.519, -5.652, -0.616], [0.0, -11.78, -0.616], [-4.557, -9.376, 0.616], [-3.038, -3.248, 0.616], [-1.519, -9.376, 0.616], [0.0, -3.248, 0.616], [-4.557, -6.119, 1.156], [-3.038, -12.247, 1.156], [-1.519, -6.119, 1.156], [0.0, -12.247, 1.156], [-4.557, -0.985, 1.445], [-3.038, -7.113, 1.445], [-1.519, -0.985, 1.445], [0.0, -7.113, 1.445], [-4.557, -2.894, 1.775], [-3.038, -9.022, 1.775], [-1.519, -2.894, 1.775], [0.0, -9.022, 1.775], [-4.557, -4.785, 2.462], [-3.038, -10.913, 2.462], [-1.519, -4.785, 2.462], [0.0, -10.913, 2.462], [-4.557, -8.857, 3.178], [-3.038, -2.729, 3.178], [-1.519, -8.857, 3.178], [0.0, -2.729, 3.178], [-4.557, -10.747, 3.866], [-3.038, -4.619, 3.866], [-1.519, -10.747, 3.866], [0.0, -4.619, 3.866], [-4.557, -0.401, 4.196], [-3.038, -6.529, 4.196], [-1.519, -0.401, 4.196], [0.0, -6.529, 4.196], [-4.557, -7.522, 4.484], [-3.038, -1.394, 4.484], [-1.519, -7.522, 4.484], [0.0, -1.394, 4.484], [-4.557, -4.278, 5.024], [-3.036, -10.382, 5.013], [-1.52, -4.271, 5.018], [-0.006, -10.376, 5.013], [-4.557, -7.975, 6.261], [-3.051, -1.846, 6.27], [-1.513, -7.924, 6.289], [-0.009, -1.853, 6.256], [-1.522, -4.761, 6.772], [-3.037, -10.886, 6.768], [-4.56, -4.756, 6.786], [-0.017, -10.87, 6.77], [-4.571, -11.84, 7.048], [-1.521, -11.843, 7.092], [-0.004, -5.71, 7.129], [-3.038, -5.71, 7.142], [-3.037, -7.616, 7.45], [-4.59, -1.471, 7.448], [-1.517, -1.476, 7.442], [-6.064, -7.598, 7.46], [-1.525, -3.436, 8.077], [-2.992, -9.545, 8.064], [-4.593, -3.426, 8.09], [-0.033, -9.529, 8.074], [-4.53, -7.472, 8.792], [-3.036, -1.325, 8.817], [-0.049, -1.397, 8.824], [-1.516, -7.515, 8.943], [-4.55, -9.49, 9.244], [-3.062, -3.209, 9.308], [-0.065, -3.337, 9.46], [-1.48, -9.413, 9.546], [-4.562, -11.29, 9.74], [-3.047, -5.035, 9.977], [-6.059, -5.226, 10.006], [-1.459, -11.264, 9.982], [-3.054, -0.011, 10.344], [-4.5, -6.234, 10.37], [-6.012, -0.112, 10.371], [-1.515, -6.28, 10.424], [-4.584, -2.861, 10.617], [-1.62, -3.086, 10.694], [-3.14, -9.11, 10.66], [-5.891, -8.96, 10.699], [-4.404, -8.529, 11.742], [-2.551, -4.155, 11.944], [-4.785, -1.797, 12.024], [-2.853, -6.592, 12.545], [-3.047, -0.329, 12.796], [-1.017, -2.254, 12.811], [-4.891, -4.505, 12.812], [-0.908, -8.56, 12.827], [-5.046, -10.649, 12.949], [-1.307, -4.851, 13.923], [-5.227, -6.921, 13.898], [-3.379, -2.719, 14.025], [-3.342, -8.915, 13.998], [-1.399, -10.93, 14.142], [-5.476, -0.706, 14.217], [-5.723, -9.221, 15.148], [-1.551, -7.272, 15.019], [-3.801, -11.202, 15.234], [-5.698, -3.136, 15.13], [-1.735, -1.004, 15.171], [-3.668, -5.156, 15.088], [-3.98, -7.511, 16.227], [-5.977, -5.513, 16.141], [-2.032, -9.513, 16.324], [-4.029, -1.41, 16.346], [-6.093, -11.551, 16.415], [-1.939, -3.441, 16.202], [-2.299, -5.838, 17.346], [-4.35, -3.852, 17.376], [-0.327, -7.845, 17.418], [-2.447, -11.922, 17.451], [-4.428, -9.873, 17.511], [-0.38, -1.756, 17.446], [-0.753, -10.145, 18.588], [-2.737, -8.126, 18.567], [-4.738, -0.002, 18.585], [-0.576, -4.172, 18.495], [-2.675, -2.07, 18.532], [-4.63, -6.217, 18.511], [-5.078, -8.476, 19.734], [-0.982, -6.451, 19.662], [-3.012, -10.573, 19.734], [-4.974, -2.377, 19.619], [-1.019, -0.301, 19.655], [-2.945, -4.437, 19.622], [-3.376, -6.833, 20.85], [-5.376, -4.78, 20.776], [-1.41, -8.842, 20.856], [-3.384, -0.746, 20.942], [-5.418, -10.905, 20.776], [-1.328, -2.707, 20.764], [-1.618, -11.339, 22.038], [-3.67, -9.222, 21.923], [-5.832, -0.931, 21.934], [-1.708, -5.03, 21.947], [-3.612, -3.178, 21.961], [-5.788, -7.077, 21.923]]}}], "notes_on_the_results": {"notes": ["the relaxation of cell 2 stopped before it had settled, so those values aren't a fully relaxed interface's", "in 1 of its 4 cells the two crystals have mixed, so the interface isn't abrupt: the barrier there is that of the mixed layer found, and not of the contact's own crystal and face, and the interface energy includes the heat of that reaction, as far as this thin cell and short search let it go", "the search could add or remove atoms at the chemical potentials given, as if from a reservoir, and the interface energy includes what that gained; had the two crystals been their only source, with pure elements left over, the same cells would give 1.30 J/m², or less if those elements reacted in turn", "the valence edge is the highest level on the k-mesh, without spin–orbit coupling, so the gap and the hole barrier may be a little over this method's converged values"]}, "run_times": ["structure search with the learned potential PET-MAD, 5 runs (231 to 235 atoms): 820 to 1,445 s each on 16 vCPUs (AMD EPYC, Intel Xeon).", "r²SCAN relaxation, 4 runs (231 to 234 atoms): 773 to 2,649 s each on 16 vCPUs (AMD EPYC, Intel Xeon).", "r²SCAN single point (232 atoms): 974 s on 60 vCPUs (Intel Xeon).", "r²SCAN single point, 2 runs (231 to 232 atoms): 369 to 969 s each on 60 vCPUs (Intel Xeon).", "r²SCAN single point (234 atoms): 292 s on 16 vCPUs (AMD EPYC)."]}